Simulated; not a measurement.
{"formula": "LiFeO2", "space_group": "Pna2_1", "property": "Bader charges", "method": {"name": "r²SCAN+U (U = 2.5 eV on Fe), with Bader's analysis of the density", "program": "our DFT code", "known_error": "In our tests on over 100 crystals, our DFT code's and VASP's mean charges of an element differed by 0.01 e in the median, and by about 0.3 e at most, in perchlorates, where our DFT code's match a calculation with all the electrons."}, "notes": ["A Bader charge is not an oxidation state: in a salt it's usually smaller, and in an alloy it also counts how the atoms share the space.", "Our own script averages the atoms' charges, and gives any maximum of the density on a bond between two like atoms of a non-metal or metalloid to those atoms.", "The remaining notes are on the crystal's structure and ground state.", "In our tests on oxides, the gap in r²SCAN with a U missed measured ones by 0.5 eV on average, and was about as often too wide as too narrow.", "r²SCAN+U can choose the wrong magnetic order, or give one to a crystal that really has none."], "caution": "The crystal's structure or ground state is in some doubt; see the notes after the results.", "values": {"mean_charges_e": {"Li": 0.9, "Fe": 1.79, "O": -1.34}, "mean_basin_volumes_Å3": {"Li": 3.0, "Fe": 9.4, "O": 15.8}}, "structure": {"cell": {"a": 5.484, "b": 6.37, "c": 5.055}, "sites": [["Li", "4a", 0.0821, 0.1245, 0], ["Fe", "4a", 0.0854, 0.6262, 0.004], ["O", "4a", 0.0735, 0.6146, 0.3754], ["O", "4a", 0.0892, 0.1354, 0.3936]], "relaxed_in": "r²SCAN+U (U = 2.5 eV on Fe)", "starting_structure": "a calculated one from the Materials Cloud three-dimensional crystals database, as copied in the data set Massive Atomic Diversity"}, "ground_state": {"method": "r²SCAN+U", "program": "our DFT code", "energy_above_hull_meV_per_atom": 12, "magnetic_order": "antiferromagnetic"}, "notes_on_the_results": {"notes": ["The remaining notes are on the crystal's structure and ground state.", "The crystal lies 12 meV per atom above another structure of this formula, one from the Materials Project in space group I4_1/amd."]}, "run_times": {"this_property": ["Our DFT code, r²SCAN+U single point with Bader charges (16 atoms, 240 k-points, spin-polarised): 44 s on 16 vCPUs (AMD EPYC)."]}}